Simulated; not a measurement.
{"fragment": "Rh(PF3)", "formula": "RhPF3", "covered_by": "Si*, 20 in the cell, or 12.6 a nm²", "face": "MnP-type RhSi(011)", "about": "Part of a network of reactions for the thermal atomic layer deposition of RhSi on itself. The slab was cut from the crystal at rev-vdW-DF2's lattice (a = 5.570, b = 3.107, c = 6.393 Å), and is 7.0 Å thick, with its lowest 50% of atoms held and Si outermost. In rev-vdW-DF2 it had the lowest surface energy of 38 endings of 9 low-index faces that aren't polar, each in its smallest cell, at chemical potentials midway between those of the film's equilibria with its two neighbouring solids. In rev-vdW-DF2's tests of this slab with Cl, CO and an adatom, a finer k-mesh than the energies' moved an energy of adsorption by up to 0.02 eV (1.2%), and more held layers by 0.05 eV (3.8%), where the percentages are of those energies' mean size. The film is taken to be this form of the crystal, though it may grow in another, or be amorphous.", "method": "Plane-wave PAW DFT in our DFT code. rev-vdW-DF2 made the structures and vibrations, from starts that learned potentials proposed, and r²SCAN+rVV10, optB88-vdW and RPBE are single points on those structures. optB88-vdW is close kin to rev-vdW-DF2, so their agreement shows little. RPBE has no dispersion, so it binds large fragments too weakly, to the slab and to each other. A star marks what is adsorbed. Energies are electronic, with no zero-point energy unless they say so. PET-MAD ran with D3 dispersion. The slab is Rh48Si48, with its lowest 48 atoms held, in a cell of 1.58 nm² by 25 Å, with a dipole correction. Its k-mesh is 2×2 shifted for structures and 2×2 shifted for energies, which are extrapolated from a Gaussian smearing of 0.2 eV. Each energy had a search for lower electronic states. rev-vdW-DF2's also tested for a magnet, and the other methods have spin only where it found one. In a bond or a structure the slab's atoms are marked (s) and the layer's (l), and z is from the slab's highest atom under the layer alone. Atoms count as bonded within 1.22 times the sum of their covalent radii plus 0.1 Å, and hollows of different stacking aren't told apart. Wavenumbers are with the slab held still, so by the reduced mass the stretch of a bond to one of its atoms is too low, by up to about half where that atom is much the lighter. The layer is held still too, so the stretch of a heavy atom's bond to one of its light atoms can be several times too low. The layer serves as the surface. Its atoms stay near their places in the lowest arrangement found in which all touch the slab, and none of the slab's moves by over about 1.8 Å. Each energy is taken against that layer alone. Whatever the equation names is added to the whole layer. Whether such a layer would form, or last at a process's temperature, isn't tested here.", "the_layer_alone_in_rev-vdW-DF2": {"copies_by_their_bonds": {"Si to 2 Rh and 1 Si": 8, "Si to 1 Rh and 1 Si": 7, "Si to 1 Si": 3, "Si to 2 Rh": 1, "Si to 1 Rh and 2 Si": 1}, "contacts_of_bonding_length_between_copies": {"Si–Si": 27}}, "known_errors": ["Against 9 binding energies of H, O and small molecules on Ru, Rh and Ir, derived from measurements, the mean absolute error was 0.33 eV (29% of the mean size) in rev-vdW-DF2, 0.49 (43%) in r²SCAN+rVV10, 0.33 (29%) in optB88-vdW and 0.29 (25%) in RPBE. In rev-vdW-DF2, all of them were too strong. RPBE's error is mostly that of NH₃ and two alkanes, which it binds too weakly or not at all. In rev-vdW-DF2, 7 differences between them of over 0.2 eV (0.61 on average) were 25% off, and 100% had the right sign. So rev-vdW-DF2 missed our pass mark (0.2 eV and 25%, with differences under 50% off and 85% right in sign). Trends between faces are barely tested. No measured case had a halogen, a precursor or a large ligand, or was on Mo or a compound.", "In all 26 whole reactions that were checked against tabulated enthalpies (of metal halides, carbonyls and RuO₄), all four methods put the way from the gaseous precursor to the film too far uphill, by a mean 1.6 to 1.9 eV a molecule (47% to 57% of the mean size). Their spread doesn't show this error, and how it's shared among the steps is unknown.", "That check is of clean faces. Among spectators only two values were checked, water's binding among O on Ru and CO's barrier to burning among O on Rh (with 0.44 of a layer, against the measured 0.5), and the mean absolute error was 0.18 eV (20% of the mean size) in rev-vdW-DF2, 0.33 (37%) in r²SCAN+rVV10, 0.18 (21%) in optB88-vdW and 0.27 (30%) in RPBE. These are too few for a pass.", "A lower arrangement may exist. A fragment that is no step's reactant has seldom had such a start.", "Of 161 random states and tops on covered faces, a search twice as long from another seed found one lower by over 0.1 eV for 29 (18%), by 1.12 eV at most, and only a higher one for 25. It found one for 1 of the 2 that had none.", "In 14 random cases with no spin in the narrower cells, VASP's r²SCAN+rVV10 gave the saddles' heights over their two ends within 0.008 eV of this program's on average (1.0% of their mean size), and 0.04 eV at worst."], "search": "The learned potential PET-MAD relaxed 112 starts, and then 96 changes to the lowest. Another learned potential relaxed the lowest again, with more starts. DFT relaxed 5 of the proposed structures.", "reaction": "Rh(solid) + 3 HF(g) + PH3(g) → Rh(PF3)* + 3 H2(g)", "its_energy_eV": {"covered": {"rev-vdW-DF2": -3.84, "r²SCAN+rVV10": -4.31, "optB88-vdW": -3.95, "RPBE": -3.08, "range": "1.23 eV, 32% of their mean size (0.47 eV without RPBE)", "signs": "agree"}, "clean": {"rev-vdW-DF2": -2.56, "r²SCAN+rVV10": -2.84, "optB88-vdW": -2.75, "RPBE": -1.81}}, "rise_from_the_clean_face_eV": {"rev-vdW-DF2": -1.28, "r²SCAN+rVV10": -1.47, "optB88-vdW": -1.2, "RPBE": -1.27, "range": "0.27 eV, 21% of their mean size (0.27 eV without RPBE)", "signs": "agree"}, "in_rev-vdW-DF2": {"bonded": "Rh to 2 Rh and 5 Si", "bonded_on_the_clean_face": "Rh to 4 Rh and 2 Si", "bonds_to_the_slab_Å": {"Rh1–Si(s)": [2.42, 2.57], "Rh1–Si(l)": [2.42, 2.48, 2.72], "Rh1–Rh(s)": [2.83, 2.94]}, "own_bonds_Å": {"Rh1–P3": 2.16, "F2–P3": 1.58, "P3–F4": 1.58, "P3–F5": 1.58}, "bader_charge_e": -0.56, "bader_charges_e": {"Rh1": -0.57, "F2": -0.8, "P3": 2.42, "F4": -0.8, "F5": -0.8}, "work_function_eV": {"the_layer_alone": 4.66, "with_it": 4.76}, "wavenumbers_cm-1": "29 34 42 106 130 146 204 212 279 350 353 495 805 816 818", "structure_Å": "Rh1 0.00 0.00 1.56; F2 -1.74 -1.24 3.98; P3 -0.57 -0.24 3.63; F4 0.48 -0.77 4.69; F5 -1.09 1.00 4.47; Rh(s) -0.74 0.82 -1.05; Rh(s) 1.28 -1.15 -0.82; Si(s) 1.58 1.11 -0.14; Si(s) -1.07 -1.40 -0.10; Si(l) 0.81 -2.28 1.42; Si(l) -1.76 1.67 1.07; Si(l) 1.26 2.39 1.86"}, "run_times": ["a search for a fragment's layers with the learned potential PET-MAD (132 atoms): 6,828 s on 16 vCPUs (AMD EPYC).", "anneals by molecular dynamics, and relaxations with a learned potential, and not DFT (116 atoms): 104 s on one shared H100.", "relaxations with a learned potential, and not DFT, 2 runs (116 to 121 atoms): 1 to 16 s each on one shared H100.", "rev-vdW-DF2 relaxation of a slab in our DFT code, 10 runs (116 to 121 atoms): 104 to 715 s each on 16 vCPUs (AMD EPYC, Intel Xeon).", "rev-vdW-DF2 single point on a slab in our DFT code, with a search for lower electronic states, 4 runs (116 to 121 atoms): 42 to 565 s each on 16 vCPUs (AMD EPYC, Intel Xeon).", "a search for a fragment's poses with the learned potential PET-MAD (121 atoms): 1,018 s on 16 vCPUs (AMD EPYC).", "r²SCAN+rVV10 single point on a slab in our DFT code, with a search for lower electronic states, 2 runs (116 to 121 atoms): 142 to 243 s each on 16 vCPUs (AMD EPYC).", "optB88-vdW single point on a slab in our DFT code, with a search for lower electronic states, 2 runs (116 to 121 atoms): 47 to 49 s each on 16 vCPUs (AMD EPYC).", "RPBE single point on a slab in our DFT code, with a search for lower electronic states, 2 runs (116 to 121 atoms): 36 to 77 s each on 16 vCPUs (AMD EPYC, Intel Xeon).", "rev-vdW-DF2 force constants of an adsorbate by finite differences in our DFT code (121 atoms): 1,062 s on 16 vCPUs (Intel Xeon)."]}